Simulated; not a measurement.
{"formula": "NiTa2O6", "space_group": "P4_2/mnm", "property": "relaxed structure and ground state", "method": {"name": "PBE+D3", "program": "dft", "in_general": "The crystal is relaxed with density functional theory in a plane-wave PAW code, using PBE+D3, with spin. That is PBE, a GGA functional, with the D3(BJ) correction for dispersion forces. DFT starts from a learned potential's guess (PET-MAD or PET-OMat) where that lies near the starting structure, and from the starting structure too where the guess goes far. A few collinear magnetic orders are tried wherever a moment survives, and the relaxation keeps the starting symmetry unless such an order lowers it. All this is at 0 K, for perfectly ordered crystals, without zero-point energy, spin–orbit coupling or a Hubbard U."}, "values": {"volume_Å3_per_atom": 11.39, "density_g_per_cm3": 8.37, "formation_energy_eV_per_atom": -2.37, "band_gap_eV": 1.47, "least_direct_gap_eV": 1.5, "magnetic_order": "antiferromagnetic", "net_spin_moment_μB_per_formula_unit": 0.0, "largest_atomic_spin_moment_μB": 1.54}, "structure": {"cell": {"a": 4.753, "c": 9.079}, "sites": [["Ni", "2a", 0, 0, 0], ["Ta", "4e", 0, 0, 0.3309], ["O", "4f", 0.3086, 0.3086, 0], ["O", "8j", 0.297, 0.297, 0.3268]], "relaxed_in": "PBE+D3", "starting_structure": "a measured one from the Crystallography Open Database", "before_relaxation": {"space_group": "P4_2/mnm", "cell": {"a": 4.722, "c": 9.15}, "sites": [["Ni", "2a", 0, 0, 0], ["Ta", "4e", 0, 0, 0.3316], ["O", "4f", 0.307, 0.307, 0], ["O", "8j", 0.297, 0.297, 0.327]]}}, "measured": ["Measured at an unlisted temperature: a = 4.722 Å and c = 9.150 Å (Müller-Buschbaum and Wichmann, Zeitschrift für anorganische und allgemeine Chemie, 1986; COD 2002356). The relaxed volume is 0.5% larger. In the measured cell, the relaxed fractional coordinates put every atom within 0.02 Å of its measured place."], "notes_on_the_results": {"notes": ["Relaxed NiTa₂O₆: space group P4_2/mnm, 18 atoms in the primitive cell, 11.39 Å³ per atom, 8.37 g/cm³", "Neighbours: Ni has 6 O (2 at 2.07 and 4 at 2.08 Å) [NiO₆ octahedron, angles 82 to 98°]. Ta has 6 O (2 at 1.98 and 4 at 2.00 Å) [TaO₆ octahedron, angles 80 to 96°]. O1 has 2 Ta at 2.00 Å and 1 Ni at 2.07 Å. O2 has 2 Ta at 1.98 and 2.00 Å and 1 Ni at 2.08 Å. The shortest Ni–Ta distance is 3.00 Å and Ta–Ta 3.07 Å.", "Formation energy: −2.370 eV per atom, from ferromagnetic fcc Ni (space group Fm-3m), bcc Ta (space group Im-3m) and O₂ molecules.", "Magnetism: antiferromagnetic, with no net moment. Spins are opposed in half of the Ni–Ni pairs at 4.75 Å and in half at 5.65 Å. The spins form (100) layers 2.4 Å apart, two up and two down. The moments within atomic spheres, whose radii are about 0.4 of each atom's shortest bond and so grow with it, are Ni ±1.54, O1 ±0.03, O2 ±0.05 μB.", "This is the lowest state found from six collinear starts. On the structure relaxed from parallel spins, rougher runs with fewer k-points give the states these energies in meV per Ni, by the share of Ni–Ni pairs that are opposed: this order (half at 4.75 Å and half at 5.65 Å), −15.1; none at 4.75 Å and all at 5.65 Å, −0.5; none at 4.75 Å and half at 5.65 Å, −0.3; parallel, 0; all at 4.75 Å and half at 5.65 Å, +0.3. With the full k-points, and relaxed only where that promised a gain, this state lies 14.9 meV per Ni below parallel spins. This order promised next to none, so its structure is the one to which the parallel start relaxed. The list leaves out the state without moments, which lies at +884.", "Band gap (PBE+D3): 1.47 eV, indirect. The least direct gap is 1.50 eV. That is in the zone of the magnetic cell, which is twice as large as the crystal's primitive cell and folds its bands."]}, "run_times": {"this_calculation": ["PBE+D3 single point, 10 runs: from 2 s (18 atoms, 36 k-points, light settings) to 27 s (36 atoms, 18 k-points, spin-polarised, light settings) on 4 vCPUs, summing to 2.5 min.", "PBE+D3 single point (36 atoms, 96 k-points, spin-polarised): 25 s on 16 vCPUs (AMD EPYC).", "PBE+D3 relaxation (18 atoms, 75 k-points, spin-polarised, 6 steps): 41 s on 4 vCPUs (AMD EPYC).", "PBE+D3 single point with band energies, 3 runs (36 atoms, 96 k-points, spin-polarised): from 35 s (bands at 17 k-points) to 2.2 min (bands at 39 k-points) on 16 vCPUs, summing to 4.9 min.", "s-dftd3, D3 dispersion energies at several volumes (18 atoms): 1 s on 4 vCPUs (AMD EPYC).", "Together these used 97 vCPU-minutes."]}}